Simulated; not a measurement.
{"material": "P6₃/mmc Co(0001) on Ccce AuSn₄(001)", "family": "joints between two conductors", "design": {"substrate": "AuSn4", "film": "Co", "fit": 1}, "method": "One abrupt interface between two stoichiometric slabs in vacuum, at 0 K, with the film strained to the substrate. Indices are on the axes of each space group's standard setting. Each crystal was relaxed beforehand in r²SCAN+rVV10 in VASP. The learned potential PET-MAD ranked its faces and endings, and with D3 chose the arrangement, and but for magnetic metals and some other magnets set the film's thinning and inner displacements and each slab's far face, which DFT holds as they are. r²SCAN+rVV10 in our DFT code (PAW, 480 eV, dipole correction) relaxed up to 6 Å on each side of the interface, and the same atoms of each slab alone, for up to three pairs of endings. The values are those of the pair with the highest work of separation less the cost of its two cuts, which is the potential's less what the bare slabs gain in DFT.", "check_against_measurements": {"summary": "The works were compared with published values for 30 pairs. The 6 pairs of solid elements, whose values rest on estimated surface energies, were 0.27 J/m² off (root mean square), but the 24 of a metal on a carbide, nitride or boride, mostly measured as liquid drops and then raised by 28% (the median by which the solid metals' calculated surface energies exceed their liquids' measured surface tensions), were 1.3 J/m² too high on average, and their differences hardly beat predicting none (1.15 against 1.26 J/m²). The work functions of 41 faces, nearly all of elements, were 0.31 eV off, and 0.11 eV too low on average. Works between other compounds, and the distance, are unchecked. About a fifth of the library was added after this comparison: most of its magnets, ordered alloys and semimetals, every crystal of over 24 atoms, and those with Pr, Nd or a noble gas.", "properties": {"work of separation": {"bar": "missed, with an error in a change of 1.18 J/m², against a bar of 0.45 and 1.44 for predicting no change", "least_change_taken_as_resolved": "1.45 J/m²"}, "contact potential": {"bar": "missed, with an error in a change of 0.41 eV, against a bar of 0.30 and 0.82 for predicting no change", "least_change_taken_as_resolved": "0.45 eV"}}}, "warnings": ["Nothing tests how far the two crystals would react in time, or whether this interface could be grown. Other faces, endings or oxygen contents can give very different values."], "caution": "Some of these results are doubtful; see the notes after them.", "substrate": {"formula": "AuSn4", "space_group": "Ccce", "lattice_lengths_A": [6.533, 11.803, 6.516], "face": "(001)", "cells_in_the_ending": 1, "outer_planes_before_relaxing": "Sn₂, Au at 1.1 Å, Sn₂ at 2.2 Å", "on_the_relaxed_bare_face": "each element's outermost atom lies at a depth of 0.0 Å for Sn and 1.2 Å for Au", "bare_work_function_eV": 4.31}, "film": {"formula": "Co", "space_group": "P6_3/mmc", "lattice_lengths_A": [2.466, 2.466, 4.003], "face": "(0001)", "cells_in_the_ending": 1, "outer_planes_before_relaxing": "Co, Co at 2.0 Å", "note": "The lattice lengths are the unstrained crystal's, and the bare levels the strained film's.", "bare_work_function_eV": 4.94}, "fit": "7 cells of Co(0001) on 1 of AuSn₄(001), with [1-540] along [100], in 38.6 Å² and 62 atoms; the film is strained by +4.4% and +0.1% in the plane and −2.5% along its normal", "values": {"work_of_separation_J_per_m2": 2.32, "shortest_distance_across_A": 2.57, "contact_potential_eV": 0.62}, "standard_errors": {}, "definitions": {"work_of_separation_J_per_m2": "The energy to part the interface into two relaxed slabs, with the film still strained.", "shortest_distance_across_A": "The shortest distance between an atom of the substrate and one of the film.", "contact_potential_eV": "The film's work function less the substrate's, on the bare faces that join."}, "search": ["the learned potential PET-MAD, with D3's dispersion, relaxed 32 placings, and has a work of separation of 2.98 J/m² for this one", "AuSn₄ ends, before relaxing and in one cell of its face, in Sn₂, Au at 1.1 Å, Sn₂ at 2.2 Å", "Co ends, before relaxing and in one cell of its face, in Co, Co at 2.0 Å", "the potential has no spin, and was given Ni in place of Co", "in the search, ferromagnetic Co kept its bulk's structure throughout"], "other_endings": [], "bonding": "shortest distance across 2.57 Å (Co–Sn, the film's atom first); contacts within 1.17 times their covalent radii and 0.7 Å of both atoms' shortest: Co–Sn 23.3 per nm² at 2.57–2.85 Å, Co–Au 7.8 per nm² at 2.68–2.87 Å", "structure": {"cell_A": [[6.533, 0.0, 0.0], [3.266, 5.901, 0.0], [0.0, 0.0, 38.4]], "symbols": "Sn Sn Au Sn Sn Sn Sn Au Sn Sn Sn Sn Au Sn Sn Sn Sn Au Sn Sn Co Co Co Co Co Co Co Co Co Co Co Co Co Co Co Co Co Co Co Co Co Co Co Co Co Co Co Co Co Co Co Co Co Co Co Co Co Co Co Co Co Co", "substrate_atoms": 20, "positions_from_the_learned_potential_A": [[5.28, 1.39, 7.61], [4.53, 4.51, 7.62], [3.27, 0.01, 8.83], [1.02, 1.56, 9.53], [8.78, 4.35, 9.53], [4.44, 1.58, 10.79], [5.36, 4.33, 10.79], [6.53, 0.0, 11.81], [2.2, 1.55, 12.88], [7.6, 4.36, 12.88], [5.46, 1.55, 13.97], [4.33, 4.36, 13.97], [6.56, 5.9, 15.0], [1.36, 1.76, 16.0], [8.77, 4.65, 16.19], [4.41, 1.77, 18.91], [5.4, 3.78, 16.8], [3.41, 4.6, 18.75], [1.55, 1.01, 18.91], [7.29, 4.0, 18.98], [2.27, 3.56, 30.79], [8.34, 4.97, 28.84], [2.27, 3.56, 26.89], [8.34, 4.97, 24.94], [2.27, 3.56, 22.98], [8.34, 4.97, 21.03], [1.81, 1.03, 30.79], [7.87, 2.44, 28.84], [1.81, 1.03, 26.89], [7.87, 2.44, 24.94], [1.81, 1.03, 22.98], [7.87, 2.44, 21.03], [6.47, 2.72, 30.79], [6.01, 4.12, 28.84], [6.47, 2.72, 26.89], [6.01, 4.12, 24.94], [6.47, 2.72, 22.98], [6.01, 4.12, 21.03], [6.01, 0.19, 30.79], [5.54, 1.59, 28.84], [6.01, 0.19, 26.89], [5.54, 1.59, 24.94], [6.01, 0.19, 22.98], [5.54, 1.59, 21.03], [4.14, 1.87, 30.79], [3.67, 3.28, 28.84], [4.14, 1.87, 26.89], [3.67, 3.28, 24.94], [4.14, 1.87, 22.98], [3.67, 3.28, 21.03], [6.94, 5.25, 30.79], [3.21, 0.75, 28.84], [6.94, 5.25, 26.89], [3.21, 0.75, 24.94], [6.94, 5.25, 22.98], [3.21, 0.75, 21.03], [4.61, 4.4, 30.79], [4.14, 5.81, 28.84], [4.61, 4.4, 26.89], [4.14, 5.81, 24.94], [4.61, 4.4, 22.98], [4.14, 5.81, 21.03]], "relaxed_positions_A": [[5.28, 1.39, 7.61], [4.53, 4.51, 7.62], [3.27, 0.01, 8.83], [1.02, 1.56, 9.53], [8.78, 4.35, 9.53], [4.44, 1.58, 10.79], [5.36, 4.33, 10.79], [6.53, 0.0, 11.81], [2.2, 1.55, 12.88], [7.6, 4.36, 12.88], [5.46, 1.55, 13.97], [4.33, 4.36, 13.97], [6.56, 5.9, 14.99], [1.34, 1.81, 15.95], [8.79, 4.65, 16.14], [4.42, 1.71, 18.78], [5.42, 3.84, 16.79], [3.45, 4.59, 18.72], [1.52, 1.04, 18.81], [7.33, 4.01, 18.94], [2.25, 3.57, 30.85], [8.31, 4.98, 28.89], [2.25, 3.57, 26.94], [8.37, 4.95, 25.0], [2.24, 3.58, 22.97], [8.4, 4.98, 21.07], [1.78, 1.04, 30.85], [7.84, 2.45, 28.89], [1.78, 1.04, 26.94], [7.9, 2.42, 25.0], [1.78, 1.05, 22.96], [7.87, 2.45, 21.06], [6.44, 2.73, 30.85], [5.98, 4.13, 28.89], [6.44, 2.73, 26.94], [6.04, 4.11, 25.0], [6.44, 2.74, 23.0], [5.96, 4.11, 21.12], [5.98, 0.2, 30.85], [5.51, 1.6, 28.89], [5.98, 0.2, 26.94], [5.56, 1.58, 25.0], [5.97, 0.21, 23.0], [5.6, 1.59, 21.07], [4.11, 1.89, 30.85], [3.64, 3.29, 28.89], [4.11, 1.89, 26.94], [3.7, 3.26, 25.0], [4.11, 1.88, 22.95], [3.69, 3.27, 21.04], [6.91, 5.26, 30.85], [3.18, 0.76, 28.89], [6.91, 5.26, 26.94], [3.23, 0.74, 25.0], [6.91, 5.27, 22.97], [3.22, 0.73, 20.99], [4.58, 4.41, 30.85], [4.11, 5.82, 28.89], [4.58, 4.41, 26.94], [4.17, 5.8, 25.01], [4.55, 4.42, 23.0], [4.14, 5.77, 21.07]], "largest_force_eV_per_A": 0.037}, "notes_on_the_results": {"warnings": ["The joined cell has rearranged, moving an atom of Sn in AuSn₄ by 1.6 Å, and another search could end elsewhere.", "In the joined cell, through much of the slab of AuSn₄, some distances between neighbours have changed by about 0.4 Å beyond any strain, so it may no longer have the structure that is named."]}, "run_times": ["structure search with the learned potential PET-MAD and D3 (62 atoms): 163 s on 16 vCPUs (AMD EPYC).", "r²SCAN+rVV10 relaxation of a slab in our DFT code, 3 runs (20 to 62 atoms): 90 to 527 s each on 16 vCPUs (Intel Xeon).", "r²SCAN+rVV10 single point of a slab in our DFT code, 3 runs (20 to 62 atoms): 50 to 402 s each on 16 vCPUs (Intel Xeon)."]}